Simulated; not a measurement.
{"formula": "Ta3RuRh2", "space_group": "Imma", "property": "plasma frequency and Fermi velocity", "method": {"name": "r²SCAN", "program": "The DFT code and BoltzTraP2 26.3.1", "known_error": "In our tests on 28 metals, its plasma frequencies missed the measured ones by 13% in the median and were mostly too high, most of all in the magnets Fe and FeSn, at 1.7 and 2.6 times the measured."}, "notes": ["BoltzTraP2 interpolated the bands from 3449 irreducible k-points. The sums over the Fermi surface are at 300 K, without spin–orbit coupling. The plasma frequency is Drude's, unscreened. All electrons are taken to have one mean free path λ, which isn't calculated. Correlations that make electrons heavier are left out."], "values": {"plasma_frequency_eV": 5.3, "rms_fermi_velocity_1e5_m_per_s": 4.56, "resistivity_times_mean_free_path_1e-16_ohm_m2": 8.9, "lowest_plasma_frequency_eV": 4.53, "highest_plasma_frequency_eV": 5.65, "resistivity_times_mean_free_path_along_best_axis_1e-16_ohm_m2": 8.08, "resistivity_times_mean_free_path_along_worst_axis_1e-16_ohm_m2": 10.4}, "structure": {"cell": {"a": 4.128, "b": 7.391, "c": 12.34}, "sites": [["Ta", "4a", 0, 0, 0], ["Ta", "8h", 0, 0.0086, 0.3322], ["Ru", "4e", 0, 0.25, 0.1615], ["Rh", "4e", 0, 0.25, 0.5076], ["Rh", "4e", 0, 0.25, 0.8309]], "relaxed_in": "r²SCAN", "starting_structure": "a calculated one from the Alexandria database"}, "ground_state": {"method": "r²SCAN", "program": "dft", "energy_above_hull_meV_per_atom": 65, "magnetic_order": "none"}, "notes_on_the_results": {"notes": ["The plasma frequency is 5.65 eV along a, 5.64 along c and 4.53 along b, with a root mean square of 5.30. On their own k-mesh, these sums have 0.81 states per eV and atom at the Fermi level.", "The resistivity times λ is 8.08 × 10⁻¹⁶ Ω m² along a, 8.51 along c and 10.4 along b, with a harmonic mean of 8.90."]}, "run_times": {"this_property": ["r²SCAN single point with band energies, 13 runs (12 atoms, 240 k-points): from 11 s (bands at 485 k-points) to 57 s (bands at 862 k-points) on 16 vCPUs, summing to 5.6 min.", "BoltzTraP2, band interpolation and Boltzmann transport, 4 runs (12 atoms, 11 bands): from 8 s (77 irreducible k-points) to 21 s (1,272 irreducible k-points) on 4 vCPUs (AMD EPYC), summing to 50 s.", "BoltzTraP2, band interpolation and Boltzmann transport (12 atoms, 11 bands, 3,449 irreducible k-points): 46 s on 32 vCPUs (AMD EPYC).", "Together these used 2.0 vCPU-hours."]}}